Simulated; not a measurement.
{"formula": "CaFeRuSi2", "space_group": "I-4m2", "property": "plasma frequency and Fermi velocity", "method": {"name": "r²SCAN", "program": "The DFT code and BoltzTraP2 26.3.1", "known_error": "In our tests on 28 metals, its plasma frequencies missed the measured ones by 13% in the median and were mostly too high, most of all in the magnets Fe and FeSn, at 1.7 and 2.6 times the measured."}, "notes": ["BoltzTraP2 interpolated the bands from 264 irreducible k-points. The sums over the Fermi surface are at 300 K, without spin–orbit coupling. The plasma frequency is Drude's, unscreened. All electrons are taken to have one mean free path λ, which isn't calculated. Correlations that make electrons heavier are left out.", "These are the figures of the magnetic order that is given, and can change much with that order.", "The remaining notes are on the crystal's structure and ground state.", "r²SCAN puts the magnetic metals Cr, Fe and Co too low in energy beside many of their compounds, so one that has been made can seem unstable, most of all where that element is among its competing phases.", "r²SCAN can give a metal moments that are too large, or that the real one lacks, and can choose the wrong order."], "values": {"plasma_frequency_eV": 3.82, "rms_fermi_velocity_1e5_m_per_s": 4.86, "resistivity_times_mean_free_path_1e-16_ohm_m2": 17.2, "lowest_plasma_frequency_eV": 3.59, "highest_plasma_frequency_eV": 3.93, "resistivity_times_mean_free_path_along_best_axis_1e-16_ohm_m2": 15.1, "resistivity_times_mean_free_path_along_worst_axis_1e-16_ohm_m2": 24.1, "spin_polarisation_of_current_percent": 31}, "structure": {"cell": {"a": 3.957, "c": 10.382}, "sites": [["Ca", "2a", 0, 0, 0], ["Fe", "2c", 0, 0.5, 0.25], ["Ru", "2d", 0, 0.5, 0.75], ["Si", "4e", 0, 0, 0.3777]], "relaxed_in": "r²SCAN", "starting_structure": "a calculated one from the Alexandria database"}, "ground_state": {"method": "r²SCAN", "program": "dft", "energy_above_hull_meV_per_atom": 26, "magnetic_order": "ferromagnetic"}, "notes_on_the_results": {"notes": ["The plasma frequency is 3.93 eV in the ab plane and 3.59 along c, with a root mean square of 3.82.", "The resistivity times λ is 15.1 × 10⁻¹⁶ Ω m² in the ab plane and 24.1 along c, with a harmonic mean of 17.2.", "The mean plasma frequency is 3.09 eV for the majority spin and 2.25 eV for the minority spin, which add in squares. In these sums the two spins have 0.16 and 0.22 states per eV and atom, with root-mean-square velocities of 6.08 and 3.75 × 10⁵ m/s. With one relaxation time, the current's spin polarisation is 31%, in favour of the majority spin."]}, "run_times": {"this_property": ["r²SCAN single point with band energies, 3 runs (5 atoms, 2,304 k-points, spin-polarised): from 14 s (bands at 89 k-points) to 23 s (bands at 320 k-points) on 16 vCPUs (AMD EPYC), summing to 53 s.", "BoltzTraP2, band interpolation and Boltzmann transport, 2 runs (5 atoms): 7 s (9 bands, 89 irreducible k-points) and 8 s (8 bands, 264 irreducible k-points) on 4 vCPUs (AMD EPYC).", "Together these used 15 vCPU-minutes."]}}